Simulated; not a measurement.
{"material": "amorphous Sb₄₈Ge₁₂Te₄₀", "family": "selector and phase-change alloys", "design": {"base": "Sb", "second": "Ge", "second_percent": 12, "third": "Te", "third_percent": 40, "fourth": null, "fourth_percent": 0}, "nominal_atomic_percent": {"Ge": 12.0, "Sb": 48.0, "Te": 40.0}, "method": "One cell of this glass, which learned potentials quenched from the melt and DFT then relaxed. One cell's values scatter about the glass's. The melts were cooled under a load, which was chosen to bring six trial glasses near their measured densities. So fast a quench leaves more disorder than a real glass has, and the composition may really crystallise or unmix. The cells were relaxed in r²SCAN+rVV10 at one k-point, without spin, first by VASP and then more tightly by our DFT code, which moved this cell's atoms by up to 1.62 Å. The density, the neighbours, the spectrum and HSE06's levels are our DFT code's, of the cells as it left them. The moduli, the formation energy and any dielectric constant are VASP's, of the cells as VASP had left them. A cell counts as relaxed if no force is over 0.15 eV/Å. A learned potential proposes how the ions follow a strain or a field, and directions in which it slides are pinned. That can leave one cell's modulus a fifth too high. The moduli are Voigt's averages, an upper bound. Neighbours are counted within 0.4 Å of the sum of their covalent radii but not across four-membered rings, and their means are over the atoms. The mean bond length averages each kind of bond's median. The formation energy is from the elements' crystals and molecules, whose runs had their own cutoff and k-meshes, with no correction. The electrons' responses are plain r²SCAN's. The spectrum is our DFT code's, of independent electrons on a 2×2×2 mesh, with the empty bands raised by HSE06's shift. Tauc's line is fitted where α is 100,000 to 400,000 per cm. The index is at 1550 nm, from that spectrum alone. The index leaves out the defects' absorption, below the Tauc gap or under 0.25 eV in r²SCAN. A nearly gapless cell's index can be a fifth from the others'. In plain r²SCAN this cell's gap is 0.47 eV at Γ, but 0.21 eV on the spectrum's mesh, so a gap at Γ overstates its band gap.", "check_against_measurements": {"summary": "Against measurements on chalcogenide films and glasses, this method's mean error, and its root-mean-square error in a change, were: density 3% low and 4% (32 cases, and 1 with no value); Young's modulus 14% low and 20% (32 cases); index 7% high and 11% (18 cases); dielectric constant κ 4% high and 24% (8 cases, and 2 with no value); Tauc gap 22% low and 29% (27 cases). Over amorphous materials of all sorts, they were 1% high and 2% for 50 bond lengths, and 1% high and 13% for 53 coordination numbers. Between like materials the Tauc gap did no better than predicting no change. There were too few cases to judge dielectric constant κ. No formation energy or thermal conductivity was compared. The check didn't have our DFT code's relaxation, spectra and levels, so the errors with those are untested.", "properties": {"density": {"bar": "met", "least_change_taken_as_resolved": "10%"}, "Young's modulus": {"bar": "missed, with an error in a change of 20%, against a bar of 13% and 44% for predicting no change", "least_change_taken_as_resolved": "22%"}, "refractive index": {"bar": "missed, with an error in a change of 11%, against a bar of 3.5% and 22% for predicting no change", "least_change_taken_as_resolved": "13%"}, "mean bond length": {"bar": "missed, with an error in a change of 2.7% among films, against a bar of 2% and 22% for predicting no change", "least_change_taken_as_resolved": "4%"}, "mean coordination number": {"bar": "missed, with an error in a change of 13% (15% among films), against a bar of 10% and 69% for predicting no change", "least_change_taken_as_resolved": "17%"}}, "failed": {"Tauc gap, between like materials": "an error in a change of 29%, against a bar of 9% and 24% for predicting no change"}}, "atoms_in_the_cell": {"Ge": 12, "Sb": 48, "Te": 40}, "density_g_per_cm3": 5.913, "youngs_modulus_gpa": null, "mean_coordination": 2.94, "mean_bond_length_angstrom": 2.858, "formation_energy_ev_per_atom": 0.067, "refractive_index": 5.611, "tauc_gap_ev": 0.39, "bulk_modulus_gpa": null, "shear_modulus_gpa": null, "hse06_gap_between_levels_at_gamma_ev": 0.635, "failures": ["It gave no response to a field. As VASP had left it, its gap in r²SCAN is under 0.25 eV, which is too narrow for a finite field."], "structure_from_the_learned_potential": {"cubic_cell_side_angstrom": 14.806, "positions_angstrom": {"Ge": [[13.888, 12.234, 5.105], [0.903, 9.341, 11.181], [9.414, 4.414, 9.935], [9.131, 0.836, 4.276], [9.893, 5.245, 13.427], [3.682, 6.892, 3.04], [11.956, 0.445, 11.058], [10.383, 8.374, 8.264], [8.565, 7.229, 6.819], [12.315, 5.004, 6.951], [10.12, 2.17, 10.921], [14.459, 1.061, 13.685]], "Sb": [[10.904, 11.857, 4.386], [8.227, 10.934, 3.39], [5.905, 1.635, 2.47], [12.028, 13.458, 2.019], [11.343, 5.943, 11.272], [5.561, 9.086, 9.576], [7.412, 6.738, 9.778], [11.274, 1.572, 1.218], [8.407, 4.431, 3.994], [6.13, 10.96, 13.915], [1.633, 5.38, 6.797], [1.901, 10.663, 3.17], [5.77, 13.122, 9.798], [13.832, 4.801, 14.665], [13.995, 1.57, 5.85], [8.539, 8.162, 2.593], [14.127, 11.579, 0.746], [6.047, 5.883, 12.165], [13.313, 8.718, 5.87], [9.132, 2.68, 13.365], [3.906, 7.908, 6.747], [4.63, 0.893, 8.626], [13.981, 8.327, 12.93], [6.453, 2.981, 12.277], [1.011, 3.565, 8.961], [0.33, 5.446, 11.106], [4.683, 9.032, 12.359], [2.985, 14.224, 1.375], [4.77, 10.425, 3.273], [3.214, 6.578, 14.042], [13.143, 2.888, 8.3], [5.006, 10.555, 6.328], [1.909, 1.2, 7.051], [12.83, 5.786, 4.455], [0.054, 7.098, 1.954], [2.854, 14.638, 4.655], [2.751, 11.107, 12.054], [10.584, 8.842, 0.619], [1.65, 8.056, 4.319], [1.326, 8.788, 14.798], [0.894, 13.709, 8.609], [6.784, 2.808, 9.396], [3.964, 3.694, 6.243], [8.502, 0.045, 10.295], [5.055, 13.512, 12.615], [5.556, 12.729, 1.789], [0.989, 9.389, 7.427], [8.696, 11.362, 12.692]], "Te": [[5.07, 5.029, 8.959], [13.21, 13.819, 7.2], [14.187, 2.406, 1.41], [9.769, 4.555, 7.29], [12.764, 9.354, 2.411], [3.202, 0.8, 10.97], [0.356, 4.142, 4.599], [9.762, 8.464, 10.846], [4.46, 1.345, 14.733], [2.065, 4.161, 12.877], [2.465, 5.09, 1.592], [1.188, 13.552, 14.088], [2.313, 7.427, 10.068], [10.71, 13.177, 9.994], [11.215, 5.447, 0.88], [10.31, 7.634, 4.738], [7.15, 2.23, 5.34], [12.928, 3.51, 12.22], [10.914, 2.796, 3.984], [5.013, 8.317, 1.276], [12.898, 10.966, 13.086], [6.935, 4.119, 1.598], [11.352, 10.624, 7.31], [3.461, 11.482, 9.275], [8.588, 0.098, 1.845], [14.256, 10.674, 9.471], [3.276, 2.479, 3.61], [14.594, 0.59, 10.664], [7.77, 10.105, 6.209], [5.53, 13.689, 4.7], [9.719, 11.588, 0.716], [7.905, 14.158, 13.055], [7.72, 10.979, 9.799], [12.833, 7.193, 8.369], [7.954, 6.923, 13.981], [5.362, 6.133, 4.941], [1.733, 11.765, 5.903], [12.04, 14.519, 13.615], [9.584, 13.789, 5.992], [14.533, 14.121, 3.315]]}}, "structure_relaxed_by_dft": {"cubic_cell_side_angstrom": 14.917, "positions_angstrom": {"Ge": [[14.154, 12.14, 5.258], [1.096, 9.264, 11.488], [9.237, 4.433, 9.905], [9.434, 0.788, 4.015], [9.912, 5.336, 13.411], [3.755, 6.745, 3.077], [12.13, 0.667, 10.852], [10.289, 8.466, 8.187], [8.459, 7.676, 6.527], [12.285, 5.011, 6.954], [10.13, 2.216, 10.748], [14.515, 1.18, 13.691]], "Sb": [[11.152, 11.756, 4.023], [8.629, 11.266, 2.726], [6.055, 1.615, 2.26], [12.255, 13.33, 1.827], [11.212, 5.966, 11.191], [5.283, 9.459, 9.81], [7.083, 7.063, 9.643], [10.866, 1.771, 0.566], [8.71, 4.342, 3.922], [6.819, 10.523, 14.258], [1.688, 5.327, 6.775], [2.078, 10.53, 3.442], [4.98, 13.869, 11.006], [14.03, 4.876, 14.634], [14.033, 1.485, 5.79], [8.798, 8.392, 2.465], [14.357, 11.575, 0.874], [6.038, 6.04, 12.143], [13.282, 9.182, 6.108], [9.154, 2.794, 13.171], [4.24, 7.986, 6.543], [4.395, 0.84, 8.933], [14.109, 8.176, 12.995], [6.383, 3.104, 12.37], [1.028, 3.566, 8.971], [0.294, 5.554, 10.985], [4.855, 9.152, 12.665], [2.507, 0.004, 1.415], [4.946, 10.664, 3.382], [3.319, 6.64, 14.147], [13.255, 2.891, 8.254], [5.267, 10.715, 6.319], [1.796, 1.19, 6.956], [12.887, 5.623, 4.429], [0.21, 6.723, 2.03], [3.366, 14.658, 4.979], [2.659, 11.008, 12.866], [10.964, 8.686, 0.517], [1.922, 7.931, 4.616], [1.246, 8.526, 0.073], [0.878, 13.829, 8.534], [6.603, 2.806, 9.462], [4.161, 3.787, 6.361], [8.532, 14.903, 10.28], [5.375, 12.983, 14.156], [4.878, 13.292, 2.079], [0.9, 9.38, 7.631], [8.718, 11.444, 12.23]], "Te": [[4.711, 4.858, 9.122], [13.277, 13.819, 7.24], [14.258, 2.466, 1.183], [9.717, 4.726, 7.309], [13.077, 9.116, 2.341], [2.967, 1.039, 11.614], [0.342, 4.011, 4.623], [9.422, 8.502, 10.693], [4.415, 1.402, 14.728], [1.748, 4.225, 12.993], [2.645, 4.926, 1.531], [0.956, 13.791, 14.245], [2.573, 7.461, 10.306], [10.807, 13.352, 10.038], [11.231, 5.372, 0.759], [10.449, 7.778, 4.664], [7.429, 2.108, 5.188], [12.967, 3.715, 11.98], [11.163, 2.839, 3.808], [4.916, 8.19, 1.261], [13.248, 10.893, 13.225], [7.196, 4.094, 1.492], [11.468, 10.756, 7.675], [3.028, 12.027, 10.259], [8.742, 14.912, 1.556], [14.566, 10.657, 9.757], [3.534, 2.315, 3.714], [0.052, 0.545, 10.778], [8.011, 10.389, 5.986], [5.659, 14.301, 6.543], [10.21, 11.536, 0.259], [8.078, 14.146, 13.096], [7.135, 11.705, 9.814], [12.768, 7.254, 8.33], [7.953, 6.941, 14.001], [5.575, 6.021, 4.937], [1.829, 11.718, 6.147], [12.058, 14.866, 13.504], [10.05, 13.795, 5.646], [14.702, 13.965, 3.405]]}}, "structure_as_vasp_had_left_it": {"cubic_cell_side_angstrom": 14.973, "positions_angstrom": {"Ge": [[14.086, 12.396, 5.3], [1.055, 9.352, 11.421], [9.29, 4.476, 9.96], [9.39, 0.775, 4.158], [9.874, 5.296, 13.539], [3.711, 6.797, 3.045], [12.046, 0.585, 11.234], [10.282, 8.567, 8.293], [8.42, 7.646, 6.659], [12.347, 5.099, 7.025], [10.193, 2.291, 10.971], [14.63, 1.247, 13.854]], "Sb": [[11.068, 11.788, 4.116], [8.578, 11.353, 2.675], [6.149, 1.562, 2.469], [12.309, 13.469, 1.994], [11.214, 5.991, 11.325], [5.438, 9.23, 9.855], [7.294, 6.863, 9.816], [11.325, 1.809, 1.029], [8.657, 4.428, 4.041], [6.53, 10.968, 14.299], [1.588, 5.424, 6.834], [1.958, 10.571, 3.455], [5.638, 13.348, 10.253], [14.087, 5.018, 14.671], [14.172, 1.52, 6.046], [8.784, 8.448, 2.473], [14.393, 11.654, 0.877], [6.048, 5.98, 12.245], [13.263, 9.02, 6.105], [9.166, 2.695, 13.44], [4.077, 7.901, 6.647], [4.819, 0.682, 8.595], [14.088, 8.349, 12.984], [6.491, 3.072, 12.329], [0.986, 3.684, 9.089], [0.315, 5.578, 11.196], [4.808, 9.298, 12.717], [2.831, 14.754, 1.504], [4.817, 10.377, 3.539], [3.259, 6.663, 14.156], [13.271, 3.001, 8.406], [5.118, 10.612, 6.444], [1.971, 1.319, 7.187], [12.917, 5.801, 4.524], [0.185, 6.935, 1.977], [2.791, 14.869, 4.809], [2.689, 11.235, 12.474], [10.998, 8.635, 0.531], [1.8, 7.932, 4.571], [1.252, 8.655, 14.913], [1.191, 14.115, 9.027], [6.825, 2.82, 9.393], [3.957, 3.764, 6.318], [8.655, 0.022, 10.423], [5.346, 13.491, 13.307], [5.271, 12.964, 2.279], [0.855, 9.426, 7.579], [8.857, 11.451, 12.619]], "Te": [[4.922, 4.882, 9.116], [13.584, 13.933, 7.471], [14.121, 2.599, 1.347], [9.783, 4.741, 7.348], [13.112, 9.237, 2.35], [3.227, 0.741, 10.861], [0.259, 4.134, 4.677], [9.588, 8.54, 10.887], [4.684, 1.229, 14.824], [1.757, 4.075, 13.09], [2.571, 5.003, 1.477], [1.143, 13.887, 14.374], [2.556, 7.475, 10.351], [10.923, 13.422, 10.14], [11.3, 5.546, 0.778], [10.354, 7.787, 4.726], [7.386, 2.165, 5.292], [13.013, 3.746, 12.191], [11.118, 2.849, 3.916], [4.824, 8.25, 1.17], [13.275, 11.118, 13.305], [7.177, 4.064, 1.622], [11.483, 10.81, 7.602], [3.352, 11.721, 9.703], [8.63, 0.025, 1.754], [14.613, 10.785, 9.686], [3.293, 2.444, 3.691], [14.643, 0.819, 10.817], [7.834, 10.262, 5.906], [5.518, 14.0, 4.991], [10.247, 11.606, 0.343], [8.171, 14.278, 13.218], [7.565, 11.259, 9.782], [12.749, 7.346, 8.44], [7.93, 6.923, 14.158], [5.491, 6.078, 4.949], [1.707, 11.765, 6.083], [12.186, 14.863, 13.8], [10.094, 13.857, 5.78], [14.701, 14.228, 3.441]]}}, "notes_on_the_results": {"why_null": "Values of youngs_modulus_gpa, bulk_modulus_gpa and shear_modulus_gpa that aren't known to be sound are left out."}, "run_times": ["melt and quench on a learned NEP in LAMMPS, and an anneal on PET-MAD-S 1.6, 6 runs (100 atoms): 677 to 1,207 s each on 4 vCPUs (AMD EPYC, Intel Xeon).", "r²SCAN+rVV10 relaxation in our DFT code, 5 runs (100 atoms): 97 to 453 s each on 8 vCPUs (AMD EPYC).", "r²SCAN optical spectrum and HSE06 levels in our DFT code, 5 runs (100 atoms): 121 to 186 s each on 16 vCPUs (AMD EPYC)."]}